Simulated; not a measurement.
{"formula": "In3AsP2", "space_group": "Cc", "property": "point defect", "of": {"defect": "Se on P's site", "site": ["P", "4a", 0.3825, 0.417, 0.1282]}, "method": {"name": "HSE06 supercell at one k-point, with the atoms held where r²SCAN+rVV10 left them after a search in PBEsol, and corrected for its size", "program": "VASP 6.6.1, with our DFT code for the band gap and the permittivities, and pydefect 0.10.1 for the correction", "known_error": "Twenty donors' levels were 0.13 eV from measured ones on average, but the eight deeper than 0.1 eV were 0.3 off and the worst 1.2."}, "notes": ["Only the nearest neighbours are listed, so longer bonds may be left out.", "A shallow level's depth isn't the hybrid's own, since the model takes its mass and permittivity from the study in r²SCAN."], "caution": "Some of these results are doubtful; see the notes after them.", "structure": {"cell": {"a": 7.286, "b": 12.624, "c": 7.284, "beta": 109.45}, "sites": [["In", "4a", 0, 0.083, 0], ["In", "4a", 0.0097, 0.2459, 0.5008], ["In", "4a", 0.0118, 0.4124, 0.0086], ["As", "4a", 0.3821, 0.0842, 0.1275], ["P", "4a", 0.3819, 0.2517, 0.6285], ["P", "4a", 0.3825, 0.417, 0.1282]], "relaxed_in": "r²SCAN+rVV10", "starting_structure": "a calculated one from the Alexandria database"}, "values": {"host_band_gap_eV": 1.07, "stable_charges": [1, 0], "transition_levels": [{"charges": "+1/0", "above_valence_band_eV": 1.07, "below_conduction_band_eV": 0.0, "kind": "shallow donor"}]}, "ground_state": {"method": "r²SCAN+rVV10", "program": "our DFT code", "energy_above_hull_meV_per_atom": 2, "magnetic_order": "none"}, "notes_on_the_results": {"notes": ["Charges from +3 to −1 were calculated, in a supercell of 48 atoms whose images lie 11.1 Å apart. There, at one mean-value k-point, away from Γ, VASP relaxed 17 defect structures with PBEsol, and then, with r²SCAN+rVV10, the best at each charge that the defect held. A relaxation stops, often at its first step in the second functional, once it is predicted to gain under 4 meV more in the first or 8 meV in the second, and that gain is counted. One that runs out of steps may have up to 50 meV left. The size correction (after Kumagai and Oba) uses a static permittivity of 13.4. Of two sites it is on the one that is lowest at a charge of +1, by 0.00 eV in PBEsol. Its other charges were started only there, and on another site its levels may differ.", "VASP then ran HSE06 on two of the defect's structures and on the perfect cell, with the atoms held. Those are the states that were stable in r²SCAN or might become so, and the hybrid hasn't tested any other charge. The valence-band top is the perfect cell's highest level, moved by r²SCAN's step from its k-point to the true top, and the gap of 1.1 eV is HSE06's by our DFT code.", "As the Fermi level rises through the gap, the defect's charge goes from +1 to 0. (+1/0) is shallow: no deeper state of its electron was found, and a hydrogen-like model with a calculated band mass of 0.077 free-electron masses binds it by under 0.01 eV. No negative state was found to be stable in the gap.", "Counting from the valence-band top, the study from r²SCAN+rVV10's energies, in the same gap, has (+1/0) shallow, under 0.01 eV from the conduction-band bottom by a hydrogen-like model.", "At a charge of +1, it has 4 In at 2.71 Å, where P had 4 In at 2.55 Å.", "In HSE06 some of the charge is in a band at a charge of 0, so that state is left out.", "At a charge of −1 the extra electrons spread widely from each of the search's usual starting structures that settled in PBEsol, whose conduction band lies too low. So four distorted starting structures were relaxed again at a k-point where that band lies 0.20 eV higher. The lowest structure that kept those electrons localised was relaxed in r²SCAN+rVV10 at the usual k-point, and kept them there too.", "These further numbers aren't settled. A state at a charge of 0 isn't counted, since some of the charge is in a band. If it is counted, then by HSE06's own states, at +1 and 0, (+1/0) lies 0.88 eV inside the conduction band. The energy of so spread an electron depends on the cell. At its one k-point, the perfect crystal's lowest empty level lies 1.20 eV above the conduction-band bottom, and the electron gains up to 0.10 eV by exchange with itself.", "The remaining notes are on the crystal's structure and ground state.", "At its size, the gap in r²SCAN+rVV10 is typically 20 to 40% too narrow, by our tests, and can be under half the real one."]}, "run_times": {"this_property": ["Our DFT code, r²SCAN single point, 2 runs (12 atoms): 7 s (36 k-points) and 27 s (5×5×5 k-mesh) on 4 vCPUs.", "Our DFT code, r²SCAN single point with band energies, 2 runs (12 atoms): 12 s (4×4×4 k-mesh, bands at 4 k-points) and 39 s (80 k-points, bands at 129 k-points) on 4 vCPUs.", "Our DFT code, r²SCAN single point with band energies (12 atoms, 80 k-points, bands at 5 k-points): 8 s on 16 vCPUs (Intel Xeon).", "Our DFT code, HSE06 single point (12 atoms, 60 k-points): 3.5 min on 16 vCPUs (Intel Xeon).", "Our DFT code, r²SCAN DFPT Γ-point phonons, permittivity and Born charges with their ground state (12 atoms, 5×5×5 k-mesh, further k-points of its own for the field's response): 2.0 min on 16 vCPUs (AMD EPYC).", "pydefect, finite-size charge corrections, 19 runs: 1 to 3 s each on 4 vCPUs, summing to 38 s.", "Its runs, timed or not, include those on the perfect crystal, and the semilocal search for the defect's structures."]}}